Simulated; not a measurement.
{"formula": "Ag2HgGeTe2Se2", "space_group": "C2", "property": "spontaneous polarisation and its reversal", "method": {"name": "r²SCAN+rVV10, with a search for a non-polar structure from which the Berry phase could be followed, at 0 K", "program": "The DFT code, with our own scripts for that search", "known_error": "The error of these figures isn't known, since our tests against measurement counted no such run."}, "notes": ["Of six far references that were found, DFT was given only the two that a learned potential, PET-OMat, chose after relaxing each itself. No value here is the potential's.", "References were sought only in the crystal's primitive cell. An antipolar order that needs a larger cell wasn't tried, and could lie far lower, even below the crystal.", "The search can miss a real ferroelectric, as in our tests it did NaNO₂, which reverses by turning its groups.", "The values leave out spin–orbit coupling.", "The remaining notes are on the crystal's structure and ground state.", "The ground state's two gaps alone don't show whether spin–orbit coupling has inverted the bands.", "r²SCAN+rVV10 puts Cu's and Ag's filled d levels too high, so such a compound's gap is typically 0.6 to 1.1 eV too narrow, and can close."], "caution": "Some of these results are doubtful; see the notes after them.", "values": {"spontaneous_polarisation_μC_per_cm2": null, "switching_barrier_upper_bound_meV_per_atom": null, "polar_well_depth_upper_bound_meV_per_atom": null, "ideal_switching_field_upper_bound_MV_per_cm": null}, "structure": {"cell": {"a": 13.499, "b": 6.108, "c": 6.079, "beta": 115.28}, "sites": [["Ag", "4c", 0.2451, 0, 0.2891], ["Hg", "2a", 0, 0.4065, 0], ["Ge", "2b", 0, 0.9214, 0.5], ["Te", "4c", 0.1357, 0.1824, 0.8364], ["Se", "4c", 0.1112, 0.7208, 0.3556]], "relaxed_in": "r²SCAN+rVV10", "starting_structure": "a calculated one from the Open Quantum Materials Database"}, "ground_state": {"method": "r²SCAN+rVV10", "program": "dft", "energy_above_hull_meV_per_atom": 32, "magnetic_order": "none"}, "notes_on_the_results": {"notes": ["This run failed a check, so its figures are only in these notes, as calculated, and aren't given as values. The non-polar structure that was found is so distant that, without a firm path to it, it says little of the polar well.", "No polarisation or barrier is given. The reference is a non-polar structure halfway to the reversed crystal, but it has no gap, or one under 0.15 eV, in r²SCAN+rVV10 (whose gaps are usually too narrow). Each atom is taken straight to a nearby place of its kind in the reversed copy, so routes on which a group turns far, and most on which layers slide, aren't tried.", "Relaxed with its symmetry held, the reference has space group C2/m, and came out 241 meV per atom above the crystal.", "With its own axes and origin, it has a = 14.707 Å, b = 5.547 Å, c = 6.239 Å and beta = 112.56°, with Ag at 4e (0.25, 0.25, 0), Hg at 2c (0, 0, 0.5), Ge at 2b (0, 0.5, 0), Te at 4i (0.0886, 0, 0.1881) and Se at 4i (0.386, 0, 0.2775).", "Another reference, in space group Immm, lies 341 meV per atom above the crystal. It gives no polarisation, since it has no gap, or one under 0.15 eV, in r²SCAN+rVV10 (whose gaps are usually too narrow).", "The search found only far references, which take a large shear, or a shift of over 1.2 Å for some atom or 0.56 Å as a root mean square. A real crystal may well not switch by so long a route.", "The remaining notes are on the crystal's structure and ground state.", "The crystal's relaxation moved far from the starting structure."]}, "run_times": {"this_property": ["The learned potential PET-OMat, screening of polarisation-switching paths (8 atoms, 6 paths): 17 s on 4 vCPUs (AMD EPYC).", "r²SCAN+rVV10 relaxation, 7 runs (8 atoms): from 10 s (120 k-points, 10 steps) to 49 s (75 k-points, 14 steps) on 16 vCPUs, summing to 2.9 min.", "r²SCAN+rVV10 single point with band energies, 3 runs (8 atoms, 200 k-points): from 12 s (bands at 34 k-points) to 27 s (bands at 294 k-points) on 16 vCPUs (Intel Xeon), summing to 61 s.", "Together these used 64 vCPU-minutes."]}}